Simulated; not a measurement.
{"formula": "TiB2", "space_group": "P6/mmm", "property": "pair of antisites", "of": {"defect": "B and Ti on each other's sites", "charge": 0}, "method": {"name": "r²SCAN supercell, relaxed in a fixed cell", "program": "dft", "known_error": "It wasn't checked against measurement; in seven tests a larger cell changed it by up to 0.34 eV, and may change it by more where the two atoms aren't neighbours or leave their sites."}, "notes": ["Two nearby atoms of unlike elements, from among B and Ti, were exchanged in a supercell of 81 atoms that repeats every 9.6 Å, and all atoms were relaxed in the fixed cell."], "structure": {"cell": {"a": 3.025, "c": 3.222}, "sites": [["Ti", "1a", 0, 0, 0], ["B", "2d", "1/3", "2/3", 0.5]], "relaxed_in": "r²SCAN", "starting_structure": "a measured one from the Crystallography Open Database"}, "values": {"energy_to_exchange_two_nearby_atoms_eV": 12.18}, "ground_state": {"method": "r²SCAN", "program": "dft", "energy_above_hull_meV_per_atom": 0, "magnetic_order": "none"}, "notes_on_the_results": {"notes": ["The cheapest pair that stays exchanged is B–Ti (3.85 Å), whose exchange takes 12.18 eV.", "The mean distance to the atoms that were nearest to each site goes from 1.75 to 2.27 Å with Ti on B's site and from 2.38 to 2.37 Å with B on Ti's site. The distances that shorten by 0.4 Å or more, to under 3.6 Å, are 2 B–Ti from 3.02 to 2.27 Å, 1 Ti–Ti from 3.85 to 3.04 Å, 1 B–Ti from 3.02 to 2.34 Å, 1 B–B from 2.38 to 1.67 Å, 4 B–B from 2.38 to 1.92 Å, 2 B–Ti from 3.85 to 3.19 Å and 14 more, which may include new bonds. Besides, 2 B and 1 Ti move by 0.8 to 1.5 Å.", "The exchanged atoms' moments: Ti +0.4 μB, against +0.0 on its own site. Each is counted in a sphere whose size follows the atom's shortest bond, so part of a change can come from that. It has a moment of 1.07 μB.", "A learned potential (PET-OMat) gave DFT its first guess. It also pushed the atoms around this pair to look for other minima, and the lowest that it reached in that way led DFT to a higher form. Also relaxed: B–Ti (3.85 Å) from a pushed guess, 0.02 eV higher. B–Ti (2.38 Å) doesn't count, since on relaxing one of the two atoms goes back to its own site."]}, "run_times": {"this_property": ["The learned potential PET-OMat, relaxations of a supercell with an antisite pair, 2 runs (81 atoms, 1 defect position): 25 to 39 s each on 16 vCPUs.", "r²SCAN relaxation in a fixed cell, 6 runs (81 atoms, 3×3×3 k-mesh): from 4.3 min (6 steps) to 32 min (20 steps) on 16 vCPUs, summing to 73 min.", "r²SCAN single point, 5 runs: from 11 s (3 atoms, 5,832 k-points) to 4.6 min (81 atoms, 3×3×3 k-mesh, spin-polarised) on 16 vCPUs, summing to 14 min.", "r²SCAN single point (3 atoms, 729 k-points): 5 s on 4 vCPUs (Intel Xeon).", "r²SCAN single point, 2 runs (81 atoms, 6×6×6 k-mesh, spin-polarised): 18 to 23 min each on 32 vCPUs.", "Together these used 45 vCPU-hours.", "Its runs, timed or not, include those on the perfect crystal."]}}